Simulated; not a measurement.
{"formula": "BaCu4Ge2", "space_group": "Cmmm", "property": "orbital make-up of the electronic states", "method": {"name": "r²SCAN, with Löwdin's projections of the states", "program": "our DFT code", "known_error": "In our tests on 61 crystals, our DFT code and VASP agreed within 0.05 eV on a centre and 1 point on a share nine times in ten, but another choice of orbitals often changes a share by 10 to 60% of itself, and typically moves a centre by 0.1 eV, or by 0.3 for an early metal's d and 0.7 for a metal's p."}, "notes": ["Our DFT code projects the states on free atoms' orbitals, made orthogonal by Löwdin's method, and our own script averages over energy, so counts and shares are approximate.", "A shell's centre is the mean energy of the middle 80% of its filled states, over all its element's atoms, and its marks are the means around their 10% and 90% points. Its count includes its share of the bonds, so a formally empty shell has one too.", "Energies are from the Fermi level, and states are counted down to −12 eV, or −17 for Ba 5p, Ge 4s and Ge 4p. A shell may have gaps between its marks, so its centre is a mean and needn't be a level. Weight in a distant band can pull a mark far out, and the centre too.", "Densities of states are of both spins, and are converged to about 5%, except beside narrow peaks and in dips. Those at the Fermi level are averaged over about 0.1 eV, so beside a steep edge they take in its tail.", "The rest of the states lies in shells that aren't named, such as most elements' outer s, or in no orbital, as between the atoms. Most metals' empty p shells aren't projected on, so their neighbours' counts and shares take in part of that weight.", "The empty d shell of Ba is projected on for the shares, and not for the counts.", "The d shell of Ba is wide enough to take in part of the neighbours' states, so its weight at the Fermi level can be too high.", "These states are calculated without spin–orbit coupling, which would split Ba 5p."], "values": {"filled_shells": {"Ba 5p": {"electrons_per_atom": 6.0, "centre_eV": -13.62, "lower_mark_eV": -13.9, "upper_mark_eV": -12.9}, "Cu 3d": {"electrons_per_atom": 9.7, "centre_eV": -3.15, "lower_mark_eV": -4.3, "upper_mark_eV": -2.1}, "Ge 4s": {"electrons_per_atom": 1.7, "centre_eV": -8.5, "lower_mark_eV": -10.2, "upper_mark_eV": -3.2}, "Ge 4p": {"electrons_per_atom": 3.6, "centre_eV": -2.71, "lower_mark_eV": -5.7, "upper_mark_eV": -0.5}}, "states_at_the_fermi_level_per_eV_per_atom": 0.4, "mean_states_per_eV_per_atom_in_ranges_from_the_fermi_level": {"−1.5 to 0 eV": 0.45, "−0.3 to 0 eV": 0.41, "0 to 0.3 eV": 0.4, "0 to 1.5 eV": 0.35}, "shares_at_the_fermi_level_percent": {"Ge 4p": 45, "Cu 3d": 18, "Ba 5d": 15, "Ge 4s": 3, "the rest": 19}, "states_at_the_fermi_level_per_eV_per_atom_of_its_element": {"Ba 5d": 0.4, "Cu 3d": 0.13, "Ge 4s": 0.04, "Ge 4p": 0.62}}, "structure": {"cell": {"a": 4.173, "b": 14.788, "c": 4.205}, "sites": [["Ba", "2a", 0, 0, 0], ["Cu", "4i", 0, 0.2982, 0], ["Cu", "4j", 0, 0.2021, 0.5], ["Ge", "4j", 0, 0.3783, 0.5]], "relaxed_in": "r²SCAN", "starting_structure": "a calculated one from the Alexandria database"}, "ground_state": {"method": "r²SCAN", "program": "our DFT code", "energy_above_hull_meV_per_atom": 72, "magnetic_order": "none"}, "notes_on_the_results": {"notes": ["Within 1.5 eV of the Fermi level the density of states, per eV and atom and averaged over about 0.1 eV, is highest (0.56) at −1.45 eV. Within 1.5 eV of the Fermi level it is lowest (0.32) at the upper end of that range."]}, "run_times": {"this_property": ["Our DFT code, r²SCAN single point with density of states, 2 runs (7 atoms, 9×9×9 k-mesh, 16×16×16 k-mesh for the density of states): 32 to 35 s each on 16 vCPUs (AMD EPYC).", "Of these, the runs added for the analysis of the shells (methods run: r²SCAN) used 9.3 vCPU-minutes.", "Of these, the runs added for the analysis of the Fermi level (methods run: r²SCAN) used 8.5 vCPU-minutes.", "A calculation may also rest on runs that weren't added for it."]}}